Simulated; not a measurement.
{"formula": "Ga4SnO8", "space_group": "C2/m", "property": "orbital make-up of the electronic states", "method": {"name": "r²SCAN, with Löwdin's projections of the states", "program": "our DFT code", "known_error": "In our tests on 61 crystals, our DFT code and VASP agreed within 0.05 eV on a centre and 1 point on a share nine times in ten, but another choice of orbitals often changes a share by 10 to 60% of itself, and typically moves a centre by 0.1 eV, or by 0.3 for an early metal's d and 0.7 for a metal's p."}, "notes": ["Our DFT code projects the states on free atoms' orbitals, made orthogonal by Löwdin's method, and our own script averages over energy, so counts and shares are approximate.", "A shell's centre is the mean energy of the middle 80% of its filled states, over all its element's atoms, and its marks are the means around their 10% and 90% points. Its count includes its share of the bonds, so a formally empty shell has one too.", "What a shell has below the lowest energy that is counted, as in the 2s bands of N, O and F, is left out, so its count can be short.", "Energies are from the valence-band top, and states are counted down to −12 eV, or −17 for Ga 4s and Sn 5s. A shell may have gaps between its marks, so its centre is a mean and needn't be a level. Weight in a distant band can pull a mark far out, and the centre too.", "The shares of the highest filled and the lowest empty state are means over any states that are degenerate with them. Those within 0.3 eV can differ, since a flatter band nearby can outweigh that state.", "The rest of the states lies in shells that aren't named, such as most elements' outer s, or in no orbital, as between the atoms.", "These states are calculated without spin–orbit coupling, which would split Sn 5p.", "The remaining notes are on the crystal's structure and ground state.", "The gap in r²SCAN is typically 20 to 30% too narrow, by our tests."], "structure": {"cell": {"a": 12.133, "b": 3.093, "c": 9.591, "beta": 123.43}, "sites": [["Ga", "4i", 0.2395, 0, 0.6335], ["Ga", "4i", 0.4649, 0, 0.2932], ["Sn", "2a", 0, 0, 0], ["O", "4i", 0.1037, 0, 0.6827], ["O", "4i", 0.172, 0, 0.2278], ["O", "4i", 0.3543, 0, 0.54], ["O", "4i", 0.4372, 0, 0.0834]], "relaxed_in": "r²SCAN", "starting_structure": "a calculated one from the Open Quantum Materials Database"}, "values": {"filled_shells": {"Ga 4s": {"electrons_per_atom": 0.5, "centre_eV": -5.66, "lower_mark_eV": -7.8, "upper_mark_eV": -3.5}, "Ga 4p": {"electrons_per_atom": 0.7, "centre_eV": -3.37, "lower_mark_eV": -5.3, "upper_mark_eV": -1.6}, "Sn 5s": {"electrons_per_atom": 0.6, "centre_eV": -6.4, "lower_mark_eV": -7.4, "upper_mark_eV": -4.0}, "Sn 5p": {"electrons_per_atom": 0.9, "centre_eV": -3.69, "lower_mark_eV": -5.4, "upper_mark_eV": -2.0}, "O 2p": {"electrons_per_atom": 5.0, "centre_eV": -2.35, "lower_mark_eV": -5.5, "upper_mark_eV": -0.5}}, "shares_within_0.3_eV_of_the_valence_band_top_percent": {"O 2p": 97, "Ga 4p": 1, "the rest": 2}, "shares_within_0.3_eV_of_the_conduction_band_bottom_percent": {"Ga 4s": 44, "Sn 5s": 16, "O 2p": 8, "Ga 4p": 3, "the rest": 29}, "shares_of_the_highest_filled_state_percent": {"O 2p": 98, "the rest": 1}, "shares_of_the_lowest_empty_state_percent": {"Ga 4s": 48, "Sn 5s": 17, "O 2p": 4, "the rest": 30}}, "ground_state": {"method": "r²SCAN", "program": "our DFT code", "energy_above_hull_meV_per_atom": 10, "magnetic_order": "none"}, "run_times": {"this_property": ["Our DFT code, r²SCAN single point with density of states (13 atoms, 9×9×9 k-mesh, 19×19×19 k-mesh for the density of states): 67 s on 16 vCPUs (AMD EPYC)."]}}